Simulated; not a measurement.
{"formula": "Bi2Te3", "space_group": "C2/m", "property": "point defect", "of": {"defect": "Zr on Bi's site", "site": ["Bi", "4i", 0.2319, 0, 0.6937]}, "method": {"name": "r²SCAN+rVV10 supercell at one k-point, searched from several starting structures in PBEsol, corrected for its size, and set against HSE06's band edges", "program": "VASP 6.6.1, with our DFT code for the band edges and the permittivity, and pydefect 0.10.1 for the correction", "known_error": "Twenty donors' levels were 0.15 eV from measured ones on average, but the seven deeper than 0.1 eV were 0.4 off and the worst 1.4; formation energies were 0.5 eV off for Schottky and Frenkel pairs, nearly all in halides, and a like calculation of neutral oxygen vacancies was 0.8 eV off."}, "notes": ["Charges from +1 to −3 were calculated, in a supercell of 50 atoms whose images lie 10.2 Å apart. There, at one mean-value k-point, away from Γ, VASP relaxed 19 defect structures with PBEsol, and then, with r²SCAN+rVV10, the best at each charge that the defect held. A relaxation stops, often at its first step in the second functional, once it is predicted to gain under 4 meV more in the first or 8 meV in the second, and that gain is counted. One that runs out of steps may have up to 50 meV left. The size correction (after Kumagai and Oba) uses a static permittivity of 20 to 104 by axis, from our DFT code's perturbation theory with r²SCAN. That functional gives this crystal a direct gap of only 0.52 eV, so the permittivity is a rough one, from a coarse k-mesh that avoids the points of high symmetry. Of two sites it is on the one that is lowest at a charge of +1, by 0.55 eV in PBEsol. Its other charges were started only there, and on another site its levels may differ.", "The remaining notes are on the crystal's structure and ground state.", "Without spin–orbit coupling, the gap in r²SCAN+rVV10 of a compound of Pb, Bi or Po can be far wider than the real one, as it is in PbTe and Bi₂Te₃.", "With spin–orbit coupling a gap in r²SCAN+rVV10 is usually too narrow, so it needn't be nearer the real one than the gap without."], "caution": "Some of these results are doubtful; see the notes after them.", "values": {"host_band_gap_eV": 0.54, "stable_charges": [1, 0], "transition_levels": [{"charges": "+1/0", "above_valence_band_eV": 0.54, "below_conduction_band_eV": 0.0, "kind": "shallow donor"}], "formation_energy_with_fermi_level_at_valence_band_top_eV": {"+1": 0.18, "0": 0.71, "-1": 1.65}, "formation_energy_with_fermi_level_in_mid_gap_eV": 0.45, "growth_for_these_energies": {"favours_the_defect": "most", "chemical_potentials_from_elements_at_0_K_eV": {"Zr": -3.33, "Bi": -0.49}, "in_equilibrium_with": ["the phases into which the crystal would decompose, in its place", "solid Bi₈Te₉ from the Materials Project", "solid ZrTe₅ from the Materials Project"]}}, "structure": {"cell": {"a": 15.743, "b": 4.322, "c": 10.221, "beta": 94.42}, "sites": [["Bi", "4i", 0.0225, 0, 0.2891], ["Bi", "4i", 0.2319, 0, 0.6937], ["Te", "4i", 0.1737, 0, 0.1364], ["Te", "4i", 0.3641, 0, 0.5049], ["Te", "4i", 0.4288, 0, 0.1387]], "relaxed_in": "r²SCAN+rVV10", "starting_structure": "a calculated one from the Materials Cloud three-dimensional crystals database, as copied in the data set Massive Atomic Diversity"}, "ground_state": {"method": "r²SCAN+rVV10", "program": "our DFT code", "energy_above_hull_meV_per_atom": 66, "magnetic_order": "none"}, "notes_on_the_results": {"notes": ["Aligned by the mean electrostatic potential, HSE06's valence-band top lies 0.17 eV below r²SCAN+rVV10's, and its conduction-band bottom 0.04 eV above r²SCAN+rVV10's, whose gap is 0.33 eV with the supercell's settings. Spin–orbit coupling is left out, and may narrow that gap by up to about 1 eV. Unless it is said below, a deep level stays put while those edges move, so its depth changes by that edge's shift.", "The level (+1/0) is shallow: no deeper state of its electron was found by a search that began in PBEsol, and a hydrogen-like model with a calculated band mass of 0.15 free-electron masses binds it by under 0.01 eV. No negative state was found to be stable in the gap (though the crossing (+1/−1) lies only 0.20 eV inside the conduction band).", "At a charge of +1, it has 7 Te at 2.95 to 3.13 Å, where Bi had 5 Te at 2.95 to 3.26 Å, and lies 0.4 Å off the site.", "At a charge of −1 it or the atoms near it can rearrange, but the best such structure that was found misses being stable by 0.40 eV where it comes nearest: it has 7 Te at 2.99 to 3.09 Å and 1 Bi at 3.26 Å, where Bi had 5 Te at 2.95 to 3.26 Å, and lies 0.6 Å off the site.", "These energies put the crystal 5 meV per atom above its competing phases of other formulas, which is within the functional's error, so it is taken as level with them, which narrows the chemical potentials' range or fixes them.", "At a charge of −3 at least one starting structure didn't settle, or rearranged the whole cell, and is left out. Where Zr has a partly filled d or f shell, its levels are less sure, since r²SCAN misplaces such a shell.", "With the Fermi level at the valence-band top, the formation energy is 2.45 eV at a charge of −2 and 3.13 eV at −3. By these runs those charges are never stable, and in a larger cell the defect may not keep them.", "Places off the site weren't searched at a charge of +1, and so small an ion may lie lower at one. Only the nearest neighbours are listed, so longer bonds may be left out.", "The remaining notes are on the crystal's structure and ground state.", "The crystal lies 66 meV per atom above another structure of this formula, a measured one (COD 9012064) in space group R-3m."]}, "run_times": {"this_property": ["Our DFT code, r²SCAN single point, 2 runs (10 atoms): 9 s (36 k-points) and 16 s (120 k-points) on 4 vCPUs (AMD EPYC).", "Our DFT code, r²SCAN single point with band energies, 3 runs (10 atoms, 81 k-points): from 9 s (bands at 47 k-points) to 14 s (bands at 132 k-points) on 16 vCPUs, summing to 35 s.", "Our DFT code, r²SCAN single point with band energies, 2 runs (10 atoms): 14 s (60 k-points, bands at 4 k-points) and 16 s (81 k-points, bands at 20 k-points) on 4 vCPUs (AMD EPYC).", "Our DFT code, HSE06 single point with band energies (10 atoms, 60 k-points, bands at 8 k-points): 5.0 min on 16 vCPUs (Intel Xeon).", "Our DFT code, r²SCAN DFPT permittivity and Born charges with their ground state (10 atoms, 30 k-points): 2.4 min on 16 vCPUs (AMD EPYC).", "Our DFT code, r²SCAN DFPT Γ-point phonons with their ground state (10 atoms, 30 k-points): 7.5 min on 16 vCPUs (AMD EPYC).", "pydefect, finite-size charge corrections, 21 runs: 2 to 3 s each on 4 vCPUs, summing to 50 s.", "Its runs, timed or not, include those on the perfect crystal, and any on an element, but not those behind its hull of competing phases."]}}